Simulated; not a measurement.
{"formula": "NaBaPdH3", "space_group": "P6_3/mmc", "property": "surface energy and band edges", "of": {"face": "(1 0 -1 0)", "termination": "half a plane of Na, with 2 H at 0.89 Å beneath it as cut"}, "method": {"name": "r²SCAN on a slab, with HSE06 for the band edges that are marked so", "program": "dft", "known_error": "In our tests on ten faces, ionisation energies were on average 0.4 eV off in HSE06 and 0.8 in r²SCAN, and up to 1.1 and 1.7 too low (MgO), and seven faces' affinities 0.3 and 0.4 eV off on average, and up to 0.9 and 1.2; the surface energy is untested."}, "notes": ["The band edges are the crystal's own, and leave out the face's states in the gap.", "The cut leaves half of one plane on each side, and a face that ends in a whole plane can have very different values.", "The cut breaks 16.3 Na–H (2.33 Å) and 10.9 Ba–H (3.03 Å) bonds per nm², for the two new faces together.", "The slab is bare and stoichiometric. A learned potential (PET-OMat) chose its cut and starting positions, from which r²SCAN relaxed it, with its middle held. A reconstruction may have been missed.", "The remaining notes are on the crystal's structure and ground state.", "The gap in r²SCAN is typically 20 to 30% too narrow, by our tests."], "values": {"surface_energy_J_per_m2": 0.46, "ionisation_energy_eV": 2.94, "electron_affinity_eV": 1.1, "ionisation_energy_hse06_eV": 3.22, "electron_affinity_hse06_eV": 0.88, "gap_at_face_eV": 1.62, "filled_surface_states_above_valence_top_eV": 0.22, "tensile_surface_stress_averaged_over_directions_N_per_m": 0.6, "outer_atoms_move_out_from_slab_middle_A": {"Na": -0.24}}, "structure": {"cell": {"a": 6.066, "c": 6.055}, "sites": [["Na", "2a", 0, 0, 0], ["Ba", "2c", "1/3", "2/3", 0.25], ["Pd", "2d", "1/3", "2/3", 0.75], ["H", "6h", 0.8312, 0.6624, 0.25]], "relaxed_in": "r²SCAN", "starting_structure": "a calculated one from the Materials Project", "slab": {"atoms": 72, "thickness_A": 15.8, "surface_cell": {"a": 6.05, "b": 12.13, "gamma": 90.0}}}, "ground_state": {"method": "r²SCAN", "program": "dft", "energy_above_hull_meV_per_atom": 0, "magnetic_order": "none"}, "notes_on_the_results": {"notes": ["Another cut of this face gives 0.55 J/m²."]}, "run_times": {"this_property": ["The learned potential PET-OMat, first guess at the structure, which DFT may not use (12 atoms): 11 s on 4 vCPUs (AMD EPYC).", "The learned potential PET-OMat, screening and relaxations of candidate slabs, 3 runs (at most 128 atoms): from 1.8 min (1 face) to 19 min (12 faces) on 16 vCPUs (AMD EPYC), summing to 25 min.", "r²SCAN relaxation in a fixed cell, 8 runs (cell with vacuum): from 10 s (24 atoms, 9 k-points, 5 steps) to 3.3 min (120 atoms, 4 k-points, 10 steps) on 16 vCPUs, summing to 7.5 min.", "r²SCAN single point, 10 runs: from 22 s (72 atoms, 2 k-points, cell with vacuum) to 5.2 min (60 atoms, 81 k-points, cell with vacuum) on 16 vCPUs (Intel Xeon), summing to 12 min.", "r²SCAN single point, 10 runs: from 8 s (12 atoms, 80 k-points) to 31 s (36 atoms, 16 k-points, cell with vacuum) on 4 vCPUs (Intel Xeon), summing to 2.6 min.", "r²SCAN single point with band energies, 4 runs (cell with vacuum): from 32 s (72 atoms, 8 k-points, bands at 14 k-points) to 3.8 min (120 atoms, 6 k-points, bands at 17 k-points) on 16 vCPUs, summing to 5.9 min.", "r²SCAN single point with band energies (12 atoms, 4×4×4 k-mesh, bands at 1 k-point): 4 s on 4 vCPUs (Intel Xeon).", "HSE06 single point with band energies (12 atoms, 4×4×4 k-mesh, bands at 4 k-points): 17 s on 16 vCPUs (Intel Xeon).", "HSE06 single point, 4 runs (cell with vacuum): from 10 s (24 atoms, 4 k-points) to 76 s (72 atoms, 2 k-points) on 16 vCPUs, summing to 3.1 min.", "Together these used 15 vCPU-hours.", "These runs were for 5 cuts of its faces together."]}}